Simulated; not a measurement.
{"formula": "Ga2GeS", "space_group": "I-42d", "property": "dielectric response", "method": {"name": "r²SCAN perturbation theory, at 0 K", "program": "dft", "known_error": "In our tests against measurements, in r²SCAN, electronic permittivities of main-group and closed-shell compounds were typically 4% too high (65 crystals), and static ones under 20 were 4% off (85, mostly measured at room temperature)."}, "notes": ["In our tests on crystals that have gaps under 1.5 eV and no Pb or Bi, the electronic permittivity was up to 40% off.", "The indices and the reflectance, at normal incidence, hold well below the gap and above the vibrations, and the polarisability is by Clausius and Mossotti's relation. A single permittivity is a mean over directions, and the single index and the reflectance follow from the mean electronic permittivity. The principal indices are listed lowest first, and the birefringence is their spread.", "Tensors have x along a and y in the plane of a and b, and a Born tensor is that of the atom at its site's listed position, with a row for each direction of the field.", "The listed frequencies are harmonic, at Γ and transverse, with each degenerate set given once. Stability away from Γ wasn't calculated.", "The static permittivity is for a cell that keeps its shape, so it leaves out any part from a piezoelectric strain.", "The remaining notes are on the crystal's structure and ground state.", "The gap in r²SCAN is typically 20 to 30% too narrow, by our tests."], "caution": "Some of these results are doubtful; see the notes after them.", "structure": {"cell": {"a": 5.582, "c": 11.331}, "sites": [["Ga", "8d", 0.2438, 0.25, 0.125], ["Ge", "4a", 0, 0, 0], ["S", "4b", 0, 0, 0.5]], "relaxed_in": "r²SCAN", "starting_structure": "a calculated one from the Alexandria database"}, "values": {"static_permittivity": 15.3, "electronic_permittivity": 11.1, "ionic_permittivity": 4.17, "refractive_index": 3.33, "principal_refractive_indices": [3.281, 3.281, 3.434], "birefringence": 0.153, "reflectance_below_the_gap": 0.29, "electronic_polarisability_Å3_per_formula_unit": 16.2, "static_permittivity_tensor": [[14.7, 0, 0], [0, 14.7, 0], [0, 0, 16.5]], "electronic_permittivity_tensor": [[10.8, 0, 0], [0, 10.8, 0], [0, 0, 11.8]], "born_charges_e": [{"site": "Ga", "mean": 2.11, "tensor": [[2.12, 0, 0], [0, 2.13, -0.25], [0, -0.06, 2.07]]}, {"site": "Ge", "mean": -0.91, "tensor": [[-0.97, -0.12, 0], [0.12, -0.97, 0], [0, 0, -0.78]]}, {"site": "S", "mean": -3.31, "tensor": [[-3.28, -0.07, 0], [0.07, -3.28, 0], [0, 0, -3.36]]}], "infrared_active_frequencies_cm-1": [79, 94, 112, 226, 230, 261, 270, 293, 299], "permittivity_that_each_adds": [0.02, 0.09, 0.0, 0.27, 1.38, 0.01, 2.13, 0.1, 0.18], "other_optical_frequencies_cm-1": [113, 185, 193, 240, 246, 254], "highest_polar_longitudinal_frequency_cm-1": 313}, "ground_state": {"method": "r²SCAN", "program": "dft", "energy_above_hull_meV_per_atom": 11, "magnetic_order": "none"}, "notes_on_the_results": {"notes": ["The k-mesh may be coarse for the vibrations. It wasn't refined further, since a small error in their forces would change the static permittivity by under 4%.", "The least direct gap is only 1.18 eV in r²SCAN, whose gaps are usually too narrow, so the electronic permittivity and the figures that follow from it may be too large. In our tests r²SCAN's ε∞ was 7% above measurement in GaAs, but 29% in Cu₂O, whose band edge has d states.", "Of the 4.17 that the ions add to the mean permittivity, 2.13 comes from the vibration at 270 cm⁻¹ (kinetic energy 60% S, 28% Ga and 12% Ge) and 1.38 from that at 230 cm⁻¹ (81% S and 16% Ga). The lowest vibration that adds 0.1 or more is at 226 cm⁻¹ (50% Ge and 43% S), and adds 0.27. The polar vibrations' mean frequency, weighted by what each adds and taken over inverse squares, is 238 cm⁻¹.", "The lowest optical vibration's kinetic energy is 72% Ga and 22% Ge, and the highest one's 52% Ga and 47% Ge."]}, "run_times": {"this_property": ["r²SCAN DFPT Γ-point phonons, permittivity and Born charges with their ground state (8 atoms, 147 k-points, 980-point k-mesh for the density and further k-points of its own for the field's response): 72 s on 16 vCPUs (AMD EPYC)."]}}